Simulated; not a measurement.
{"formula": "La4O4Se3", "space_group": "Amm2", "property": "spontaneous polarisation and its reversal", "method": {"name": "r²SCAN, by the Berry phase along a path from a relaxed non-polar structure, at 0 K", "program": "The DFT code, with our own scripts for that structure, the path, the branch and the barrier", "known_error": "In our tests on 22 ferroelectric phases, the polarisation at 0 K was typically 28% from the one measured at finite temperature and usually too high, by half or more in all five with barriers under 5 meV per atom. At worst it was 6.6 times the measured one in SrBi₂Ta₂O₉ and 3.5 times in Sn₂P₂S₆, or 1.9 and 2.3 times other published values, which we took up only after seeing those misses. No measurement tests the barrier or the field."}, "notes": ["The polarisation is the change from the reference, a non-polar structure halfway to the reversed crystal, on the one branch that the Berry phase follows over 6 points of a path from there to the crystal, which are interpolated and not relaxed. It is the charge that this route carries, and one that moves other atoms, or turns whole molecules, can give another size or the opposite sign.", "The reference was relaxed with its symmetry held, and is given with its own axes, origin and order of sites.", "The reference is the top of the path. Another route could be easier.", "The ideal field comes from the path's steepest slope of the energy against the polarisation, with the whole crystal turning over at once. Real crystals switch at far lower fields, by moving the walls between domains, if they don't break down first.", "The remaining notes are on the crystal's structure and ground state.", "The gap in r²SCAN is typically 20 to 30% too narrow, by our tests."], "structure": {"cell": {"a": 8.571, "b": 4.107, "c": 13.245}, "sites": [["La", "2a", 0, 0, 0], ["La", "2b", 0.5, 0, 0.0174], ["La", "4c", 0.2368, 0, 0.6844], ["O", "2a", 0, 0, 0.5864], ["O", "2b", 0.5, 0, 0.6148], ["O", "4c", 0.244, 0, 0.0892], ["Se", "2a", 0, 0, 0.3106], ["Se", "4c", 0.3548, 0, 0.3569]], "relaxed_in": "r²SCAN", "starting_structure": "a measured one from the Crystallography Open Database"}, "values": {"spontaneous_polarisation_μC_per_cm2": 4.6, "switching_barrier_upper_bound_meV_per_atom": 4.1, "polar_well_depth_upper_bound_meV_per_atom": 4.1, "ideal_switching_field_upper_bound_MV_per_cm": 11.1, "its_components_along_the_axes_μC_per_cm2": {"c": 4.6}, "quanta_between_branches_μC_per_cm2": {"c": 91.0}, "shifts_along_the_polarisation_Å": {"La1": 0.0, "La2": 0.06, "La3": 0.02, "O1": -0.03, "O2": 0.05, "O3": -0.01, "Se1": -0.09, "Se2": -0.02}, "reference_band_gap_eV": 1.52, "reference_energy_above_the_crystal_meV_per_atom": 4.1, "reference_structure": {"space_group": "C2/m", "cell": {"a": 13.28, "b": 4.11, "c": 8.508, "beta": 93.23}, "sites": [["La", "4i", 0.3317, 0, 0.8728], ["La", "4i", 0.3447, 0, 0.3929], ["O", "4i", 0.244, 0, 0.6198], ["O", "4i", 0.2658, 0, 0.1307], ["Se", "2a", 0, 0, 0], ["Se", "4i", 0.0274, 0, 0.3169]]}}, "ground_state": {"method": "r²SCAN", "program": "dft", "energy_above_hull_meV_per_atom": 0, "magnetic_order": "none"}, "notes_on_the_results": {"notes": ["The shifts of the crystal's sites run from the reference to the crystal, and are measured from the mean of the O atoms. The largest shift in any direction is 0.51 Å, of Se.", "The path has a gap at every point that was calculated."]}, "run_times": {"this_property": ["r²SCAN relaxation (11 atoms, 48 k-points, 7 steps): 44 s on 4 vCPUs (AMD EPYC).", "r²SCAN single point (11 atoms, 162 k-points): 53 s on 4 vCPUs (Intel Xeon).", "r²SCAN single point with band energies (11 atoms, 48 k-points, bands at 90 k-points): 9 s on 16 vCPUs (AMD EPYC).", "r²SCAN single point with band energies, 3 runs (11 atoms, 48 k-points): from 11 s (bands at 45 k-points) to 33 s (bands at 41 k-points) on 4 vCPUs, summing to 68 s.", "r²SCAN single point with Berry-phase polarisation, 5 runs (11 atoms, 256 k-points): 26 to 66 s each on 16 vCPUs, summing to 4.1 min.", "r²SCAN single point with Berry-phase polarisation (11 atoms, 256 k-points): 58 s on 4 vCPUs (AMD EPYC).", "Together these used 83 vCPU-minutes."]}}